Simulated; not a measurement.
{"formula": "CaAgGa", "space_group": "C2/m", "property": "orbital make-up of the electronic states", "method": {"name": "r²SCAN, with Löwdin's projections of the states", "program": "our DFT code", "known_error": "In our tests on 61 crystals, our DFT code and VASP agreed within 0.05 eV on a centre and 1 point on a share nine times in ten, but another choice of orbitals often changes a share by 10 to 60% of itself, and typically moves a centre by 0.1 eV, or by 0.3 for an early metal's d and 0.7 for a metal's p."}, "notes": ["Our DFT code projects the states on free atoms' orbitals, made orthogonal by Löwdin's method, and our own script averages over energy, so counts and shares are approximate.", "A shell's centre is the mean energy of the middle 80% of its filled states, over all its element's atoms, and its marks are the means around their 10% and 90% points. Its count includes its share of the bonds, so a formally empty shell has one too.", "Energies are from the Fermi level, and states are counted down to −12 eV, or −17 for Ga 4s and Ga 4p. A shell may have gaps between its marks, so its centre is a mean and needn't be a level. Weight in a distant band can pull a mark far out, and the centre too.", "Densities of states are of both spins, and are converged to about 5%, except beside narrow peaks and in dips. Those at the Fermi level are averaged over about 0.1 eV, so beside a steep edge they take in its tail.", "The rest of the states lies in shells that aren't named, such as most elements' outer s, or in no orbital, as between the atoms. Most metals' empty p shells aren't projected on, so their neighbours' counts and shares take in part of that weight.", "The empty d shell of Ca is projected on for the shares, and not for the counts.", "The d shell of Ca is wide enough to take in part of the neighbours' states, so its weight at the Fermi level can be too high."], "caution": "The crystal's structure or ground state is in some doubt; see the notes after the results.", "values": {"filled_shells": {"Ag 4d": {"electrons_per_atom": 9.8, "centre_eV": -5.11, "lower_mark_eV": -5.7, "upper_mark_eV": -4.4}, "Ga 4s": {"electrons_per_atom": 1.4, "centre_eV": -6.28, "lower_mark_eV": -8.2, "upper_mark_eV": -1.9}, "Ga 4p": {"electrons_per_atom": 2.9, "centre_eV": -2.19, "lower_mark_eV": -5.7, "upper_mark_eV": -0.4}}, "states_at_the_fermi_level_per_eV_per_atom": 0.38, "mean_states_per_eV_per_atom_in_ranges_from_the_fermi_level": {"−1.5 to 0 eV": 0.45, "−0.3 to 0 eV": 0.38, "0 to 0.3 eV": 0.42, "0 to 1.5 eV": 0.4}, "shares_at_the_fermi_level_percent": {"Ga 4p": 42, "Ca 3d": 33, "Ag 4d": 4, "Ga 4s": 3, "the rest": 18}, "states_at_the_fermi_level_per_eV_per_atom_of_its_element": {"Ca 3d": 0.38, "Ag 4d": 0.044, "Ga 4s": 0.036, "Ga 4p": 0.49}}, "structure": {"cell": {"a": 10.449, "b": 4.667, "c": 7.442, "beta": 133.27}, "sites": [["Ca", "4i", 0.0481, 0, 0.3031], ["Ag", "4i", 0.3255, 0, 0.2583], ["Ga", "4i", 0.3402, 0, 0.8892]], "relaxed_in": "r²SCAN", "starting_structure": "a calculated one from the Open Quantum Materials Database"}, "ground_state": {"method": "r²SCAN", "program": "our DFT code", "energy_above_hull_meV_per_atom": 24, "magnetic_order": "none"}, "notes_on_the_results": {"notes": ["Within 1.5 eV of the Fermi level the density of states, per eV and atom and averaged over about 0.1 eV, is highest (0.55) at −0.75 eV. It stays above half of that from −1.88 to +1.43 eV, which reaches beyond those 1.5 eV. Within 1.5 eV of the Fermi level it is lowest (0.26) at +1.45 eV.", "The remaining notes are on the crystal's structure and ground state.", "The crystal lies 24 meV per atom above another structure of this formula, one built by analogy with a form of CeAgGa, in space group Imm2."]}, "run_times": {"this_property": ["Our DFT code, r²SCAN single point with density of states, 2 runs (6 atoms, 9×9×9 k-mesh, 17×17×17 k-mesh for the density of states): 36 to 44 s each on 16 vCPUs (AMD EPYC).", "Of these, the runs added for the analysis of the shells (methods run: r²SCAN) used 9.6 vCPU-minutes.", "Of these, the runs added for the analysis of the Fermi level (methods run: r²SCAN) used 12 vCPU-minutes.", "A calculation may also rest on runs that weren't added for it."]}}